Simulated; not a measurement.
{"formula": "CuCdGaS3", "space_group": "Cm", "property": "point defect", "of": {"defect": "Ga on Cu's site"}, "method": {"name": "HSE06 supercell at one k-point, with the atoms held where r²SCAN left them after a search in PBEsol, and corrected for its size", "program": "VASP 6.6.1, with our DFT code for the band gap and the permittivities, our DFT code for the step to the valence-band top, and pydefect 0.10.1 for the correction", "known_error": "This sort of defect wasn't checked systematically, but donors' levels deeper than 0.1 eV were 0.3 eV from measured ones on average, and anion vacancies' 0.5 eV. Any check of this hybrid's levels against measurement, here or in the notes, used r²SCAN's step from the supercell's highest filled level to the valence-band top. None was repeated with the hybrid's own step, which is used here. That step is calculated in our DFT code, and is taken to be the same in VASP."}, "notes": ["Charges from +2 to 0 were calculated, in a supercell of 48 atoms whose images lie 9.5 Å apart. There, at one mean-value k-point, away from Γ, VASP relaxed twelve defect structures with PBEsol, and then, with r²SCAN, the best at each charge that the defect held. A relaxation stops, often at its first step in the second functional, once it is predicted to gain under 4 meV more in the first or 8 meV in the second, and that gain is counted. One that runs out of steps may have up to 50 meV left. The size correction (after Kumagai and Oba) uses a static permittivity of 9.8 to 11.1 by axis.", "Only the nearest neighbours are listed, so longer bonds may be left out.", "The remaining notes are on the crystal's structure and ground state.", "r²SCAN puts Cu's and Ag's filled d levels too high, so such a compound's gap is typically 0.6 to 1.1 eV too narrow, and can close."], "caution": "Some of these results are doubtful; see the notes after them.", "values": {"host_band_gap_eV": 1.42, "stable_charges": [2, 0], "further_charges_may_be_stable": true, "transition_levels": [{"charges": "+2/0", "above_valence_band_eV": 1.25, "below_conduction_band_eV": 0.17}]}, "structure": {"cell": {"a": 12.859, "b": 3.847, "c": 5.548, "beta": 115.39}, "sites": [["Cu", "2a", 0, 0, 0], ["Cd", "2a", 0.3315, 0, 0.3166], ["Ga", "2a", 0.6579, 0, 0.6318], ["S", "2a", 0.1497, 0, 0.87], ["S", "2a", 0.5075, 0, 0.2279], ["S", "2a", 0.8307, 0, 0.6121]], "relaxed_in": "r²SCAN", "starting_structure": "a calculated one, made by putting other elements into a structure from the Materials Project or the Crystallography Open Database and relaxing it with the learned potential PET-OMat"}, "ground_state": {"method": "r²SCAN", "program": "our DFT code", "energy_above_hull_meV_per_atom": 28, "magnetic_order": "none"}, "notes_on_the_results": {"notes": ["VASP then ran HSE06 on four of the defect's structures and on the perfect cell, with the atoms held. Those are the states that were stable in r²SCAN or might become so, and the hybrid hasn't tested any other charge. The valence-band top is the perfect cell's highest level, moved by HSE06's own step from its k-point to the true top, and the gap of 1.4 eV is HSE06's by our DFT code. The step from the perfect cell's highest filled level to the valence-band top is 0.42 eV, by two HSE06 runs in our DFT code on r²SCAN's structures: the perfect supercell at its one k-point, and the crystal's own cell on a k-mesh. Having only one k-point shifts that level, usually downwards through the exact exchange, and counting the step from it cancels that error.", "As the Fermi level rises through the gap, the defect's charge goes from +2 to 0. (+2/0) lies 1.25 eV above the valence-band top and 0.17 eV below the conduction-band bottom. It takes more than one electron at once, but there the charge +1 lies 0.09 eV higher by a hydrogen-like estimate, so near that a negative U isn't shown. No negative state was found to be stable in the gap.", "Counting from the valence-band top, the study from r²SCAN's energies, in the same gap, has (+2/0) at 1.22 eV.", "At a charge of +2, it has 4 S at 2.29 to 2.32 Å, where Cu had 4 S at 2.28 to 2.33 Å. At a charge of 0, it has 3 S at 2.45 Å and 2 Cd at 2.79 Å, where Cu had 4 S at 2.28 to 2.33 Å (of which 1 S is now 3.67 Å away), and lies 1.4 Å off the site.", "No run was made at a negative charge, since the search stops where PBEsol shows no level of the defect's own for more electrons, so such a state isn't ruled out."]}, "run_times": {"this_property": ["Our DFT code, r²SCAN single point (6 atoms, 64 k-points): 9 s on 4 vCPUs (AMD EPYC).", "Our DFT code, HSE06 single point with band energies (6 atoms, 135 k-points, bands at 1 k-point): 70 s on 16 vCPUs (AMD EPYC).", "Our DFT code, r²SCAN single point with band energies (6 atoms, 144 k-points, bands at 4 k-points): 10 s on 4 vCPUs (AMD EPYC).", "Our DFT code, r²SCAN DFPT Γ-point phonons, permittivity and Born charges with their ground state (6 atoms, 320 k-points, further k-points of its own for the field's response): 63 s on 16 vCPUs (AMD EPYC).", "pydefect, finite-size charge corrections, 19 runs: 2 to 4 s each on 4 vCPUs (AMD EPYC), summing to 50 s.", "Our DFT code, HSE06 single point of the perfect supercell for the step to the valence-band top (48 atoms, 1 k-point): 11 s on 16 vCPUs (Intel Xeon).", "Our DFT code, HSE06 single point with band edges for the step to the valence-band top (6 atoms, 175 k-points): 12 s on 16 vCPUs (Intel Xeon).", "Its runs, timed or not, include those on the perfect crystal, and the semilocal search for the defect's structures."]}}